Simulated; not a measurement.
{"formula": "SrSnSi3O9", "space_group": "P-6c2", "property": "spin–orbit splittings at the band edges", "method": {"name": "r²SCAN with spin–orbit coupling", "program": "dft", "known_error": "In our tests on 11 semiconductors with no atom heavier than tellurium, r²SCAN's split-off energies were typically 5% under the measured ones (in Carrier and Wei, arXiv:cond-mat/0403409), while its gaps are usually too narrow, and its spin splittings have had only one test against measurement (Sakano et al., arXiv:1205.3005)."}, "notes": ["The bands, and so the gap, were made self-consistent with spin–orbit coupling, with no atom moved.", "The remaining notes are on the crystal's structure and ground state.", "The gap in r²SCAN is typically 20 to 30% too narrow, by our tests."], "values": {"r²SCAN_gap_without_the_coupling_eV": 4.57, "r²SCAN_gap_with_the_coupling_eV": 4.57, "valence_top_at": "K", "conduction_bottom_at": "Γ", "valence_spin_splitting_meV": 6, "conduction_spin_splitting_meV": 0, "conduction_spin_splitting_coefficient_α_eV_Å": "under 0.05"}, "structure": {"cell": {"a": 6.614, "c": 9.902}, "sites": [["Sr", "2a", 0, 0, 0], ["Sn", "2c", "1/3", "2/3", 0], ["Si", "6k", 0.4379, 0.0497, 0.25], ["O", "6k", 0.4157, 0.2852, 0.25], ["O", "12l", 0.0873, 0.3969, 0.1135]], "relaxed_in": "r²SCAN", "starting_structure": "a guess, made by putting other elements into another crystal's structure, and relaxing or resizing it with learned potentials"}, "ground_state": {"method": "r²SCAN", "program": "dft", "energy_above_hull_meV_per_atom": 0, "magnetic_order": "none"}, "notes_on_the_results": {"notes": ["Without the coupling, neither edge is a threefold level that lies clear of the other bands, so no split-off energy is given.", "Spins at the valence edge: the band's two branches lie 6.1 meV apart. The edge is a valley away from the k-points at which time reversal makes them meet, so it has no linear coefficient.", "Spins at the conduction edge: the band's two branches lie within 1 meV of each other. Near Γ they have no splitting that is linear in k, or one with a coefficient under 0.05 eV Å."]}, "run_times": {"this_property": ["r²SCAN+SOC single point with band energies (28 atoms, 48 k-points, with a search for the band edges over many further k-points): 67 s on 16 vCPUs (AMD EPYC)."]}}